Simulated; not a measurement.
{"material": "A free film of wurtzite (P6₃mc) ZnO with (11-20) faces, 10 layers of cations thick, at +2% biaxial strain, bare", "series": ["A free film of wurtzite (P6₃mc) ZnO with (11-20) faces, 10 layers of cations thick, bare. What changes is the strain.", "A free film of a compound in the phase wurtzite (P6₃mc) with (11-20) faces, 10 layers of cations thick, at +2% biaxial strain, bare. What changes is the compound."], "method": "Plane-wave PAW DFT in VASP 6.6.1, with static nuclei and a 600 eV cutoff, on a neutral periodic film of Zn20O20 with 14 Å of vacuum and a dipole correction. It was cut from the crystal's r²SCAN+rVV10 structure (indexed on a cell of 3.231, 3.231 and 5.200 Å at 90.0°, 90.0° and 120.0°), with a face of 5.304 × 5.708 Å at 90.0°. Energies are on a 2×3 k-mesh that is shifted off Γ. Levels are on a 4×4 one with Γ, which can miss a band's edge, and so are HSE06's energies, as differences from r²SCAN+rVV10's. One-shot HSE06 is HSE06's energy and levels on r²SCAN+rVV10's orbitals, without self-consistency. There is no vibrational energy, substrate or electrode. The learned potential PET-MAD, with an electrostatic term of ours, relaxed 188 arrangements of a face on 1 cut between the layers of cations, with the inside held, and then 10 whole films. With its steps, r²SCAN+rVV10 relaxed 1 structure. No larger cell was searched, and no other phase unless the film fell into it. Every atom was free, with no symmetry. The other functionals' values are single points on that structure and on its crystal's. By our own marks, a film keeps its phase if at most a twentieth of its middle layers' bonds break, as few are new, and as vectors they lie within 0.28 Å of the crystal's on average. A bond that moves by over 1.2 Å counts as broken.", "known_errors": ["r²SCAN+rVV10's bare surface energies, as means over Wulff shapes, against 17 measured on oxides, nearly all by calorimetry on powders: 28% off on average (our mark is 25%), and 7 are too large in size; the changes between them are 79% off (mark 50%), and 37 of 49 go the right way. This missed our marks. The measurements disagree too: monoclinic ZrO2 has 3.45 J/m² by its heat of solution (Radha et al., 2009), and 1.93 by that of adsorbing water (Drazin and Castro, 2015).", "r²SCAN+rVV10's shifts of the outer atoms, against 18 from diffraction on TiO2, Al2O3, MgO and ZnO: 64% off on average (our mark is 40%), and 12 are too large in size; 16 of 18 have the right sign. This missed our marks.", "The crystals' ionisation energies in HSE06, one-shot or self-consistent, against 9 from photoemission on oxides and GaN: 7% off on average (our mark is 10%), and 3 are too large in size; the changes between them are 71% off (mark 50%), and 24 of 27 go the right way. This missed our marks.", "A search with twice the effort, from another seed, found a lower form, by over 0.02 J/m², in 0 of 40 bare films that keep their phase. The largest gain was 0.00 J/m², or 0% of their mean surface energy.", "The records give the forms so found, but a film with no such start may have missed as much.", "In PBEsol, Quantum ESPRESSO's energies for each area differ from VASP's by 1.1% on average, in 82 of our bare films.", "On average over the 27 of our bare ZnO films that had both, one-shot HSE06 differs from self-consistent HSE06 by 0.4% in the energy for each area, +0.32 eV (+5.0%) in the ionisation energy and +0.09 eV (+3.4%) in the gap."], "thickness_at_the_crystal's_density_nm": 1.58, "r²SCAN+rVV10_phase": "Of the 48 bonds that its middle has as cut, it has broken 0, and it has made 0 new. As vectors they lie 0.02 Å from the crystal's. The coordination there is 4.0. So it keeps its phase.", "energies": {"about": "The film's energy over that of its crystal under the same strain, for the area of its two faces, so it's their mean.", "surface_energy_J_per_m2": {"r²SCAN+rVV10": 1.27, "r²SCAN": 1.09, "PBEsol": 0.974, "LDA": 1.129, "one-shot HSE06": 0.964, "spread_as_percent_of_the_main_value": 24}, "the_compound's_usual_phase": "wurtzite (P6₃mc)", "the_film's_energy_over_that_phase's_crystal_meV_per_cation": {"r²SCAN+rVV10": 251.5, "r²SCAN": 214.4, "PBEsol": 193.2, "LDA": 236.5, "one-shot HSE06": 189.1}, "its_own_crystal's_part_of_that_meV_per_cation": {"r²SCAN+rVV10": 11.5, "r²SCAN": 8.4, "PBEsol": 9.2, "LDA": 23.1, "one-shot HSE06": 6.8}}, "r²SCAN+rVV10_stress": {"about": "The film's stress beyond its crystal's, as the mean of its two faces. It's positive where a face would shrink, and x is along the cell's first axis.", "surface_stress_N_per_m": {"xx": -1.07, "yy": -0.69, "xy": 0.01}, "the_crystal's_own_GPa": {"xx": 4.19, "yy": 3.72, "xy": 0.0}}, "r²SCAN+rVV10_polarisation": {"cations'_mean_shift_against_the_anions_along_x_y_and_the_normal_A": {"in_the_crystal": [0.665, 0.0, 0.0], "in_the_film's_middle": [0.664, 0.001, 0.0]}, "about_that_shift": "The film's is the crystal's, plus the mean change in each middle cation's offset from the centre of the 5 anions that are its nearest in the unstrained crystal.", "that_shift_in_the_middle_along_the_crystal's_as_percent_of_it": 100}, "levels_eV": {"the_top's_vacuum_over_the_bottom's": {"r²SCAN+rVV10": 0.01, "r²SCAN": 0.01, "PBEsol": 0.01, "LDA": 0.01}, "about_the_edges": "Against the vacuum beside each face. The film's own edges are its last filled and first empty levels, wherever in the film they lie. The crystal's edges are those of the bulk, placed by the mean potential at the middle layers' cations, so they leave out surface states and confinement.", "the_film's_own_edges": {"r²SCAN+rVV10": {"top": {"ionisation_energy": 6.27, "electron_affinity": 4.88}, "bottom": {"ionisation_energy": 6.27, "electron_affinity": 4.87}, "gap": 1.4}, "one-shot HSE06": {"top": {"ionisation_energy": 7.32, "electron_affinity": 4.61}, "bottom": {"ionisation_energy": 7.31, "electron_affinity": 4.6}, "gap": 2.71}}, "the_crystal's_edges": {"r²SCAN+rVV10": {"top": {"ionisation_energy": 6.24, "electron_affinity": 5.16}, "bottom": {"ionisation_energy": 6.24, "electron_affinity": 5.16}, "gap": 1.08}, "one-shot HSE06": {"top": {"ionisation_energy": 7.28, "electron_affinity": 4.83}, "bottom": {"ionisation_energy": 7.28, "electron_affinity": 4.83}, "gap": 2.45}}}, "r²SCAN+rVV10_structure": {"about": "Coordinations are Hoppe's effective ones, with their weighted bond lengths. An anion's charge is Bader's, with its hydrogens'. A face's anions are those down to 1.2 Å under its outer layer of cations.", "space_group_within_0.05_A": "Pca2_1", "its_cut_leaves_two_like_faces": true, "the_crystal": {"coordination": 4.0, "bond_A": 1.981, "bader_charge_e": 1.26, "anions": ["2 O on 4 cations at 1.98 Å, -1.26 e"]}, "layers_of_cations_from_the_top": {"coordination": [3.0, 4.0, 4.0, 4.0, 4.0, 4.0, 4.0, 4.0, 4.0, 3.0], "bond_A": [1.892, 1.977, 1.985, 1.981, 1.981, 1.981, 1.981, 1.985, 1.977, 1.891], "bader_charge_e": [1.22, 1.27, 1.26, 1.26, 1.26, 1.26, 1.26, 1.26, 1.27, 1.22]}, "spacings_between_them_A": [1.274, 1.663, 1.543, 1.598, 1.566, 1.598, 1.543, 1.663, 1.275], "their_changes_from_the_crystal's_percent": [-19.3, 5.4, -2.2, 1.3, -0.8, 1.2, -2.3, 5.4, -19.2], "each_face's_anions_and_any_foreign_ones_inside": {"top": ["2 O on 3 cations at 1.89 Å, -1.21 e"], "bottom": ["2 O on 3 cations at 1.89 Å, -1.21 e"]}, "cell_A": [[5.304, 0.0, 0.0], [0.0, 5.708, 0.0], [0.0, 0.0, 28.2]], "fractional_positions": {"O": "0.3737 0.8336 0.7519; 0.8737 0.1675 0.7518; 0.3767 0.3343 0.6964; 0.8767 0.6673 0.6963; 0.3776 0.8365 0.6406; 0.8777 0.1664 0.6405; 0.3768 0.3394 0.5839; 0.8767 0.6649 0.5837; 0.3770 0.8400 0.5282; 0.8770 0.1655 0.5281; 0.3768 0.3403 0.4718; 0.8767 0.6657 0.4718; 0.8761 0.1656 0.4162; 0.3762 0.8401 0.4161; 0.8769 0.6675 0.3594; 0.3768 0.3373 0.3593; 0.8759 0.1688 0.3036; 0.3759 0.8351 0.3036; 0.8728 0.6691 0.2481; 0.3728 0.3343 0.2481", "Zn": "0.0285 0.8752 0.7433; 0.5284 0.1259 0.7433; 0.5023 0.6586 0.6981; 0.0023 0.3430 0.6981; 0.0026 0.8392 0.6392; 0.5027 0.1636 0.6391; 0.0019 0.3383 0.5844; 0.5018 0.6664 0.5844; 0.0024 0.8391 0.5277; 0.5024 0.1668 0.5277; 0.0022 0.3393 0.4722; 0.5022 0.6670 0.4722; 0.5012 0.1671 0.4155; 0.0012 0.8389 0.4155; 0.5018 0.6646 0.3608; 0.0017 0.3402 0.3608; 0.5015 0.1592 0.3019; 0.0016 0.8446 0.3018; 0.0277 0.3769 0.2566; 0.5277 0.6265 0.2566"}}, "run_times": ["a crystal's r²SCAN+rVV10 relaxation in VASP, with steps from PET-MAD, 2 runs (4 atoms): 283 to 549 s each on 8 vCPUs (AMD EPYC, Intel Xeon).", "a search of the faces with the learned potential PET-MAD, 2 runs (40 atoms): 79 to 137 s each on 16 vCPUs (AMD EPYC).", "a film's r²SCAN+rVV10 relaxation in VASP, with steps from PET-MAD (40 atoms): 900 s on 16 vCPUs (AMD EPYC).", "a film's single points in VASP, in r²SCAN+rVV10, r²SCAN, PBEsol and the LDA, with Bader's charges by critic2 (40 atoms): 1,326 s on 16 vCPUs (AMD EPYC).", "a film's one-shot HSE06 single point in VASP, after one in r²SCAN+rVV10 (40 atoms): 1,754 s on 16 vCPUs (AMD EPYC).", "a crystal's single points in VASP, in r²SCAN+rVV10, r²SCAN, PBEsol and the LDA, with Bader's charges by critic2, 3 runs (4 atoms): 226 to 272 s each on 8 vCPUs (AMD EPYC, Intel Xeon).", "a crystal's one-shot HSE06 single point in VASP, after one in r²SCAN+rVV10, 3 runs (4 atoms): 329 to 561 s each on 8 vCPUs (AMD EPYC, Intel Xeon)."]}